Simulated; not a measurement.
{"material": "amorphous Al₉₅Zr₅ oxide", "nominal_atomic_percent": {"Al": 37.62, "O": 60.4, "Zr": 1.98}, "how_its_cells_were_made": "The learned potential PET-MAD-S 1.6 cooled 6 melts of about 101 atoms (starting temperature 3200 to 3300 K) at 70 to 73 K/ps, with its pressure corrected to DFT's, to 45% of their starting temperature, and then to 300 K in a few ps. VASP, in r²SCAN+rVV10 without spin, then relaxed each glass's atoms and volume at 0 K. Springs kept the hot anions from pairing. So fast a quench leaves more disorder than a real glass has, and the composition may really crystallise or unmix.", "cells": 6, "density": {"method": "The volume that VASP's r²SCAN+rVV10 gave after the learned potential's quench.", "known_error": "It was 4% from the measured density (root mean square) in 45 oxide glasses and dense films.", "g_per_cm3": 3.32}, "thermal_conductivity": {"method": "Calculated by the harmonic theory of Allen and Feldman, in r²SCAN+rVV10 without spin, by our plane-wave PAW DFT code. That relaxed each cell's atoms again at its volume, to 0.003 eV/Å, and found its force constants by perturbation theory, at 500 eV and Γ. They were interpolated to 4×4×4 wavevectors, with the long-ranged forces of the Born charges. A mode's diffusivity sums its couplings to the others by the heat flux, and we gave that sum's delta function a Gaussian's standard deviation of 1.5 meV, which is four spacings of the lower half of the modes. The modes have Bose–Einstein statistics, and the structure is frozen at every temperature. Anharmonicity, the long free paths of sound waves, any electrons' heat and a film's interfaces are left out.", "known_error": "It usually reads low, and it failed its check on films. For about 55 bulk oxide glasses at room temperature, it gave a median 0.8 of the measured value, and 0.65 to 1.1 for eight in ten. About a quarter of those were measured as diffusivities, which we multiplied by our own heat capacities. For 19 oxide and nitride films the median was 0.8 too, but that range was 0.5 to 1.6, and it predicted the changes between one laboratory's films no better than assuming none. In–Zn and In–Ga–Zn oxides read 0.45 to 0.75, and no oxide of Hf or Zr could be checked. Other temperatures are nearly unchecked, and the cold values can be much lower still, as Si₃N₄'s was at 100 K.", "numerical_tests": "In tests on three to fourteen oxide cells each, other k-points, a higher cutoff or HSE06 moved the value at 300 K by under 2%. Twice the atoms moved Al₂O₃'s by 2%, and SiO₂'s by −1 ± 8%. VASP's force constants, with our own sum, agreed within 3% in two cells.", "cautions": ["Some of these results are doubtful; see the notes after them."], "at_300_k_w_per_m_k": 1.51, "its_standard_error_over_the_cells": 0.02, "by_cell_at_300_k_w_per_m_k": {"1": 1.49, "2": 1.56, "3": 1.52, "4": 1.5, "5": 1.54, "6": 1.44}, "thermal_diffusivity_at_300_k_mm2_per_s": 0.609, "by_temperature_w_per_m_k": {"100 K": 0.558, "150 K": 0.898, "200 K": 1.16, "250 K": 1.36, "300 K": 1.51, "400 K": 1.7, "500 K": 1.81, "600 K": 1.87}, "notes_on_the_results": {"cautions": ["In cells 2, 3, 4 and 5, halving or doubling the Gaussian changes the value at 100 K by 11 to 13%."]}}, "minimum_thermal_conductivity": {"method": "Cahill and Pohl's formula, for comparison, with the speeds of sound from Voigt's averages of VASP's r²SCAN+rVV10 elastic constants. For those a learned potential proposed how the ions follow a strain.", "known_error": "For about 75 oxides and nitrides, the value at 300 K was a median 1.0 times the measured one, and 0.7 to 1.6 for eight in ten. Such cells' Young's moduli average about a fifth under the measured ones, so the speeds are probably a tenth low.", "longitudinal_and_transverse_speeds_km_per_s": [7.96, 4.45], "at_300_k_w_per_m_k": 1.4, "at_high_temperature_w_per_m_k": 1.9}, "thermodynamics": {"method": "Our harmonic sums over the same r²SCAN+rVV10 modes of our DFT code, at constant volume.", "known_error": "They weren't checked against measurements. They leave out anharmonicity, expansion, the glass transition and the configurational entropy.", "heat_capacity_j_per_g_k": {"100 K": 0.209, "150 K": 0.375, "200 K": 0.524, "250 K": 0.648, "300 K": 0.746, "400 K": 0.88, "500 K": 0.962, "600 K": 1.01}, "vibrational_entropy_at_300_k_j_per_k_and_mole_of_atoms": 13.1, "zero_point_energy_mev_per_atom": 90.2}, "vibrations": {"method": "Our sums over the same harmonic r²SCAN+rVV10 modes and Allen–Feldman diffusivities of our DFT code, with the cells pooled. A participation ratio is 1 where all atoms share a mode's energy equally.", "known_error": "They weren't checked against measurements. In four cells of various glasses, VASP's wavenumbers agreed within about 5 cm⁻¹ (root mean square). So small a cell describes the lowest band poorly, and overstates a localised mode's participation ratio.", "columns": ["per cent of the modes", "their mean diffusivity in mm²/s", "per cent of the conductivity at 300 K", "their mean participation ratio at Γ", "per cent of the infrared intensity at Γ, by the Born charges of every cell"], "by_wavenumber_per_cm": {"0 to 100": [2.1, 1.568, 8.2, 0.24, 0.5], "100 to 200": [10.3, 0.784, 19.6, 0.44, 2.1], "200 to 300": [14.6, 0.688, 22.5, 0.51, 4.6], "300 to 400": [14.8, 0.641, 19.1, 0.5, 9.2], "400 to 500": [12.3, 0.581, 12.6, 0.48, 12.7], "500 to 600": [12.3, 0.475, 8.6, 0.45, 17.4], "600 to 700": [11.4, 0.331, 4.6, 0.38, 21.6], "700 to 800": [9.8, 0.273, 2.6, 0.3, 18.5], "800 to 900": [8.3, 0.265, 1.7, 0.25, 10.2], "900 to 1000": [3.9, 0.233, 0.5, 0.14, 2.9], "1000 to 1100": [0.2, 0.193, 0.0, 0.05, 0.4]}}, "dielectric_response": {"method": "Perturbation theory in r²SCAN+rVV10 by our DFT code, on a shifted 2×2×2 mesh, with the ions' part from the harmonic modes at Γ. One soft mode can dominate that part in a cell, so these are medians over every cell.", "known_error": "These weren't themselves checked against measurements. In 356 oxide cells both constants were a median 2% above those of a method in VASP, whose static constant erred by about 25% against measured oxides. That one was 1.6 to 1.8 times too high for five of nine films with much La or Zr, and only 0.4 to 0.6 of the four highest measured constants, those of Nb₂O₅, SrTa₂O₆, LaLuO₃ and a bismuth borate.", "electronic_dielectric_constant": 2.93, "static_dielectric_constant": 9.55, "mean_born_charges_e": {"Al": 2.79, "O": -1.89, "Zr": 4.55}}, "run_times": ["r²SCAN+rVV10 relaxation, perturbation theory with a field and Allen–Feldman sums in our DFT code, 6 runs (101 atoms): 310 to 368 s each on 16 vCPUs (AMD EPYC)."]}